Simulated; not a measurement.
{"formula": "NaAgBiCl5", "space_group": "C2/c", "property": "relaxed structure and formation energy", "method": {"name": "r²SCAN+rVV10", "program": "dft"}, "notes": ["A learned potential took the relaxation's first steps, and DFT finished it. No distortion of lower symmetry was looked for, except any that an order of spins or orbitals brings, so the crystal may be unstable against one.", "The values with spin–orbit coupling rest on a further run, with no atom moved. All the others leave it out. In our tests on four compounds of Pb, formation energies lay 0.12 eV per atom below measured enthalpies on average without the coupling, and 0.03 below with it.", "The hull is built from a list of measured and predicted phases of these elements, in the same method. Most of those were relaxed by a learned potential and then loosely by DFT, which in a few left the potential's cell as it was.", "In our tests the cohesive energies of 22 transition metals missed by 0.4 eV per atom on average, and a compound carries its elements' errors in proportion.", "Without spin–orbit coupling, which lowers free atoms of Tl, Pb, Bi and Po, the cohesive energy is too high.", "A label such as Cl1 counts that element's sites, in the structure's order.", "The formation energy is relative to bcc Na, fcc Ag, rhombohedral Bi and Cl₂ molecules.", "Our list of phases has no other structure of this formula, so none was compared.", "r²SCAN+rVV10 puts Cu's and Ag's filled d levels too high, so such a compound's gap is typically 1 to 2 eV too narrow, and can close.", "With spin–orbit coupling a gap in r²SCAN+rVV10 is usually too narrow, so it needn't be nearer the real one than the gap without."], "structure": {"cell": {"a": 7.423, "b": 12.862, "c": 9.554, "beta": 105.52}, "sites": [["Na", "4e", 0, 0.4445, 0.25], ["Ag", "4e", 0, 0.7129, 0.25], ["Bi", "4a", 0, 0, 0], ["Cl", "4e", 0, 0.1015, 0.25], ["Cl", "8f", 0.1595, 0.4069, 0.9674], ["Cl", "8f", 0.193, 0.1656, 0.6356]], "relaxed_in": "r²SCAN+rVV10", "before_relaxation": {"source": "a calculated one from the Alexandria database", "space_group": "C2/c", "cell": {"a": 7.987, "b": 13.205, "c": 9.937, "beta": 110.15}, "sites": [["Na", "4e", 0, 0.4256, 0.25], ["Ag", "4e", 0, 0.7134, 0.25], ["Bi", "4a", 0, 0, 0], ["Cl", "4e", 0, 0.0901, 0.25], ["Cl", "8f", 0.1662, 0.4201, 0.9488], ["Cl", "8f", 0.1755, 0.1683, 0.6377]]}}, "values": {"formation_energy_eV_per_atom": -1.268, "energy_above_hull_meV_per_atom": 54, "cohesive_energy_eV_per_atom": 2.94, "band_gap_eV": 3.33, "gap_is_direct": true, "least_direct_gap_eV": 3.33, "density_g_per_cm3": 3.91, "volume_Å3_per_atom": 27.47, "magnetic_order": "none", "formation_energy_with_spin_orbit_eV_per_atom": -1.212, "band_gap_with_spin_orbit_eV": 2.36, "least_direct_gap_with_spin_orbit_eV": 2.39, "dimensions_of_bonding": 3, "is_polar": false, "nearest_neighbours_Å": {"Ag–Cl": 2.56, "Na–Cl": 2.66, "Bi–Cl": 2.7}, "neighbours": {"Na": "6 Cl (2 at 2.66, 2 at 2.84 and 2 at 3.26 Å)", "Ag": "4 Cl (2 at 2.56 and 2 at 2.60 Å) [AgCl₄ tetrahedron, angles 102 to 121°]", "Bi": "6 Cl (2 at 2.70, 2 at 2.72 and 2 at 2.74 Å) [BiCl₆ octahedron, angles 85 to 95°]", "Cl1": "2 Bi at 2.72 Å (123° apart)", "Cl2": "1 Ag at 2.60 Å, 1 Bi at 2.74 Å and 2 Na at 2.84 and 3.26 Å", "Cl3": "1 Ag at 2.56 Å, 1 Na at 2.66 Å and 1 Bi at 2.70 Å"}, "shortest_distances_of_other_pairs_Å": {"Na–Ag": 3.45, "Na–Bi": 3.9}, "lowest_mixture_of_other_formulas": [{"formula": "NaBiCl4", "space_group": "P-1", "share_of_atoms": 0.75, "formation_energy_eV_per_atom": -1.537, "structure_is_from": "our own calculations"}, {"formula": "AgCl", "space_group": "Fm-3m", "share_of_atoms": 0.25, "formation_energy_eV_per_atom": -0.673, "structure_is_from": "the Materials Project"}], "energy_above_that_mixture_meV_per_atom": 54}, "notes_on_the_results": {"notes": ["Through its 6 Cl, Na shares edges with 2 Na, 1 Ag and 2 Bi, and corners with 4 Ag and 2 Bi. Through its 4 Cl, Ag shares an edge with 1 Na, and corners with 4 Na and 4 Bi. Through its 6 Cl, Bi shares edges with 2 Na, and corners with 2 Na, 4 Ag and 2 Bi (Bi–Cl–Bi 123°).", "No moments survive from a start with parallel spins.", "The band gap is direct, at Γ. The conduction bands are as low at the zone-boundary point k = (0, 1, 0), to within 0.01 eV. Here k is in the reciprocal axes of the conventional cell."], "on_the_method": {"known_error": "On compounds with a large volume per atom in our tests, it missed measured formation enthalpies by 0.06 eV per atom and volumes by 1.7% on average. Its competing phases and elements may have used any of our builds. Put on one zero, their energies agreed within 0.13 meV per atom in nine of ten, but about one magnetic run in fifty ended in another state."}}, "run_times": {"relaxation_and_ground_state": ["The learned potential PET-MAD, first guess at the structure, which DFT may not use (16 atoms): 11 s on 4 vCPUs (AMD EPYC).", "r²SCAN+rVV10 single point, 2 runs (16 atoms): 6 s (100 k-points) and 14 s (3×3×3 k-mesh, spin-polarised) on 16 vCPUs.", "r²SCAN+rVV10 single point (16 atoms, 18 k-points): 11 s on 4 vCPUs (Intel Xeon).", "r²SCAN+rVV10 relaxation, 2 runs (16 atoms, 3×3×3 k-mesh): 7 s (2 steps) and 10 s (6 steps) on 16 vCPUs (Intel Xeon).", "r²SCAN+rVV10 single point with band energies, 2 runs (16 atoms, 3×3×3 k-mesh): 4 s (bands at 20 k-points) and 10 s (bands at 66 k-points) on 16 vCPUs (AMD EPYC).", "r²SCAN+rVV10+SOC single point with band energies, 2 runs (16 atoms, 18 k-points): 11 s (with a search for the band edges over many further k-points) and 13 s (bands at 11 k-points) on 16 vCPUs.", "Together these used 21 vCPU-minutes."]}}